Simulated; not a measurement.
{"formula": "Nb2Fe3Si", "space_group": "P6_3/mmc", "property": "magnetocrystalline anisotropy and orbital moments", "method": {"name": "r²SCAN with spin–orbit coupling, in the projected form, by second variation, summed by tetrahedra, without the spins' canting", "program": "dft", "known_error": "On 20 ferromagnetic metals in our tests, given their measured structures and orders, it had the measured easy direction for 16 and the anisotropy constant within a factor of two for 10, but another order can reverse its sign. r²SCAN has no unique form for spins that can tilt. On 60 random magnets with small cells, in the DFT code but with smearing, older PAW data and coarser k-meshes, the spin–orbit part in its multicollinear form, which we trust less, differed from the projected form's by a median of 21%, and had the other sign for 6."}, "notes": ["The anisotropy is for 0 K, and includes the dipolar energy. We haven't tested the orbital moments against measurements.", "The remaining notes are on the crystal's structure and ground state.", "r²SCAN can give a metal moments that are too large, or that the real one lacks, and can choose the wrong order."], "structure": {"cell": {"a": 4.821, "c": 7.979}, "sites": [["Nb", "4f", "1/3", "2/3", 0.0616], ["Fe", "6h", 0.8304, 0.6608, 0.25], ["Si", "2a", 0, 0, 0]], "relaxed_in": "r²SCAN", "starting_structure": "a calculated one, made by putting other elements into a structure from the Materials Project or the Crystallography Open Database and relaxing it with the learned potential PET-OMat"}, "values": {"anisotropy_constant_MJ_per_m3": -0.086, "anisotropy_energy_meV_per_magnetic_atom": -0.014, "easy_plane_at_right_angles_to": "c", "direction_is_clear_of_the_k_point_error": true, "orbital_moments_μB": {"spins along c": {"Nb": 0.006, "Fe": 0.048}, "spins along a": {"Nb": -0.003, "Fe": 0.052}}}, "ground_state": {"method": "r²SCAN", "program": "dft", "energy_above_hull_meV_per_atom": 0, "magnetic_order": "antiferromagnetic"}, "notes_on_the_results": {"notes": ["In the calculated order, spins are parallel out to 4.18 Å, and opposed in all of the Fe–Fe pairs at 4.23 Å and in none at 4.82 Å. The real crystal's pattern can be another.", "Spin–orbit coupling is added to the collinear state by second variation. In r²SCAN the spin moments within atomic spheres are Nb ±0.12, Fe ±2.28 μB.", "The spins lie in the plane at right angles to c. Along c they cost 0.0144 meV per magnetic atom more, so K = −0.086 MJ/m³, to within about 0.021 from the k-points and how they are summed.", "In meV per magnetic atom, the energy along a less that along c is made of +0.085 from spin–orbit coupling in second variation with smearing, −0.001 from removing the smearing and −0.099 from the dipolar fields between the atoms (without a sample's shape). Half the change in each element's spin–orbit energy is Nb +0.011, Fe +0.069, Si +0.001. That splits what two elements cause together equally between them, and would add up to the first part if second order were exact.", "Orbital moments are means over a site's atoms, projected on orthogonalised (Löwdin) atomic orbitals, in second variation, and positive where parallel to the atom's spin.", "The dipolar part is summed over the spin density of the run without spin–orbit coupling. It leaves out each atom's field on itself, taking an atom to be all the points that lie nearest to it. With touching spheres as the atoms, it would be −0.097 meV per magnetic atom, in place of −0.099.", "In its projected form, r²SCAN sees the spin density only along the direction that is being tested, so a tilt of the spins away from that direction has no exchange field. Symmetry lets the spins cant when they lie along some of these directions. The projected form leaves out the energy of that canting, which can exceed the whole anisotropy, and reverse its sign.", "The finest k-mesh has 8,640 points. The directions' energies are summed on it by tetrahedra, which have no smearing but converge more slowly with the k-mesh. The density, the spin and orbital moments and the elements' shares have a Gaussian smearing of 0.1 eV. The PAW data and the cutoff, of 561 eV, are the defaults of the DFT code."]}, "run_times": {"this_property": ["r²SCAN single point (12 atoms, 320 k-points, spin-polarised): 88 s on 4 vCPUs (Intel Xeon).", "NumPy and SciPy, dipolar sum over the spin density: 15 s on 4 vCPUs (Intel Xeon).", "r²SCAN single point with force-theorem magnetic anisotropy, continued from the converged state, 2 runs (12 atoms, 320 k-points, spin-polarised): 14 min (2,560-point k-mesh for the non-self-consistent bands) and 24 min (8,640-point k-mesh for the non-self-consistent bands) on 4 vCPUs (Intel Xeon).", "Together these used 2.6 vCPU-hours."]}}